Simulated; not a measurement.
{"formula": "ZrTi2", "space_group": "Cmcm", "property": "magnetic ground state among collinear orders", "method": {"name": "r²SCAN", "program": "dft", "known_error": "On metals with no moment on V to Ni or in an f shell in our tests, it told rightly whether a magnet has a net moment or is an antiferromagnet in 4 of 7, gave moments to 7 of 18 that have no magnetic order, and made weak magnets' moments several times too large. Its competing phases and elements may have used one too. Put on one zero, their energies agreed within 0.13 meV per atom in nine of ten, but about one magnetic run in fifty ended in another state."}, "notes": ["The moments are spins alone, and a site's is that within a sphere whose radius is about 0.4 of its atom's shortest bond."], "caution": "Some of these results are doubtful; see the notes after them.", "values": {"magnetic_order": "antiferromagnetic", "kind_of_order_is_decided_in_this_method": false, "net_moment_μB_per_formula_unit": 0.0, "site_moments_μB": {"Ti": [0.4, -0.4]}, "list_of_orders": [{"order": "the ground state's order (spins opposed in all of the Ti–Ti pairs at 2.94 Å)", "energy_meV_per_magnetic_atom": -0.7}, {"order": "no moments", "energy_meV_per_magnetic_atom": 0}]}, "structure": {"cell": {"a": 9.351, "b": 5.201, "c": 4.795}, "sites": [["Zr", "4c", 0, 0.1959, 0.25], ["Ti", "8g", 0.1775, 0.6692, 0.25]], "relaxed_in": "r²SCAN", "starting_structure": "a calculated one from the Open Quantum Materials Database"}, "ground_state": {"method": "r²SCAN", "program": "dft", "energy_above_hull_meV_per_atom": 47}, "notes_on_the_results": {"notes": ["By their coarse meshes of k-points, the list's energies can be several meV off.", "Another structure of this formula, one from the Materials Project in space group P6/mmm, lies 15 meV per atom below the crystal.", "The magnetic order is undecided, since the lowest states are too close to rank with confidence. The values are for one of them. Spins are parallel out to 2.88 Å, and opposed in all of the Ti–Ti pairs at 2.93 Å and in all at 2.97 Å. DFT often gives a metal weak moments that the real one lacks, so this one's may not be real.", "This is the lowest state found from ten collinear starts. The list's distances and energies, per Ti, are from rougher runs with fewer k-points, on the structure relaxed from parallel spins. With the two compared states relaxed and with the full k-points, this state lies 1.2 meV per Ti below the state without moments."]}}